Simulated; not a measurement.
{"formula": "AgMgP2O7", "space_group": "C2", "property": "electric field gradients and quadrupole couplings", "method": {"name": "r²SCAN", "program": "dft", "known_error": "In our tests on 74 crystals, none a known magnet or with a U, 83 quadrupole couplings lay typically 10% from the measured ones, but small ones can be far off, and in four salts with nearly degenerate d orbitals Fe's Mössbauer splittings were mostly 1.6 to 3 times too large."}, "notes": ["The gradients are for atoms at rest. Vzz is the tensor's principal value of largest size. A coupling is the size of eQVzz/h, for the isotope's tabulated quadrupole moment Q (Stone, IAEA, INDC(NDS)-0833, 2021). A site's number counts its element's sites in the structure's order.", "The gradients are those of the magnetic state, whose order, uneven filling of the orbitals or slight distortion can give a site a gradient or an asymmetry that the structure's symmetry forbids. Where it makes a site's atoms differ, the largest is given. An NQR line leaves out the hyperfine field of that order, which would split it.", "The remaining notes are on the crystal's structure and ground state.", "r²SCAN can choose the wrong magnetic order, or give one to a crystal that really has none."], "caution": "Some of these results are doubtful; see the notes after them.", "structure": {"cell": {"a": 6.718, "b": 8.455, "c": 4.556, "beta": 104.14}, "sites": [["Ag", "2a", 0, 0, 0], ["Mg", "2a", 0, 0.6193, 0], ["P", "4c", 0.2033, 0.2958, 0.4123], ["O", "2b", 0, 0.2341, 0.5], ["O", "4c", 0.1323, 0.8003, 0.2883], ["O", "4c", 0.1698, 0.4532, 0.2589], ["O", "4c", 0.2457, 0.1609, 0.2095]], "relaxed_in": "r²SCAN", "starting_structure": "a guess, made by putting other elements into another crystal's structure, and relaxing or resizing it with learned potentials"}, "values": {"sites": {"Ag": {"Vzz_1e21_V_per_m2": -11.3, "asymmetry": 0.1}, "Mg": {"Vzz_1e21_V_per_m2": 1.62, "asymmetry": 0.19, "Vzz_axis": "at 89° to its shortest bond (to O)", "isotope": "25Mg", "quadrupole_coupling_size_MHz": 7.79, "highest_NQR_line_MHz": 2.32}, "P": {"Vzz_1e21_V_per_m2": 5.73, "asymmetry": 0.39}, "O1": {"Vzz_1e21_V_per_m2": 13.9, "asymmetry": 0.31, "isotope": "17O", "quadrupole_coupling_size_MHz": 8.58, "highest_NQR_line_MHz": 2.52}, "O2": {"Vzz_1e21_V_per_m2": 9.61, "asymmetry": 0.69, "isotope": "17O", "quadrupole_coupling_size_MHz": 5.95, "highest_NQR_line_MHz": 1.66}, "O3": {"Vzz_1e21_V_per_m2": 8.85, "asymmetry": 0.37, "isotope": "17O", "quadrupole_coupling_size_MHz": 5.48, "highest_NQR_line_MHz": 1.6}, "O4": {"Vzz_1e21_V_per_m2": -9.32, "asymmetry": 1.0, "isotope": "17O", "quadrupole_coupling_size_MHz": 5.77, "highest_NQR_line_MHz": 1.53}}}, "ground_state": {"method": "r²SCAN", "program": "dft", "energy_above_hull_meV_per_atom": 1, "magnetic_order": "antiferromagnetic"}, "notes_on_the_results": {"notes": ["Where the asymmetry is near 1, Vzz's sign and axis say little.", "The remaining notes are on the crystal's structure and ground state.", "Without a U, the gap in r²SCAN of a compound with moments on an open d shell can be several times too narrow."]}, "run_times": {"this_property": ["r²SCAN single point with electric field gradients (22 atoms, 180 k-points, spin-polarised): 32 s on 16 vCPUs (AMD EPYC)."]}}